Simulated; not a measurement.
{"formula": "BaLaAgS3", "space_group": "Cmcm", "property": "Seebeck coefficient against doping and temperature", "of": {"carriers": "holes"}, "method": {"name": "Boltzmann equation at a constant relaxation time, on r²SCAN's bands with spin–orbit coupling and without rVV10", "program": "The DFT code and BoltzTraP2 26.3.1", "known_error": "In our only tests with gaps over 1 eV in r²SCAN, on three oxides and TiCoSb, whose gaps reach 2.2 eV, it fell short of all 14 measured coefficients, typically by a third. Our checks add no k-points between the lines that a note describes, so a value can occasionally be off by several times what they show, above all where many bands cross near an edge, as in a supercell."}, "notes": ["Each mass is that of one parabolic band with as many holes and the same conductivity or Seebeck coefficient.", "The values without an axis are for grains of all orientations side by side.", "While one sign of carrier conducts, the coefficient depends on how the relaxation time changes with energy, and not on its length. The second set of values has scattering in proportion to the density of states, which in doped crystals missed measurements by more, nearly always falling short, and sometimes had the wrong sign.", "Doping only moves the Fermi level in the static crystal's bands, which is crude at 10²¹ per cm³. Phonon drag and polarons are left out, and whether the crystal can be so doped or so heated isn't calculated.", "The remaining notes are on the crystal's structure and ground state.", "r²SCAN+rVV10 puts Cu's and Ag's filled d levels too high, so such a compound's gap is typically 0.6 to 1.1 eV too narrow, and can close."], "caution": "Some of these results are doubtful; see the notes after them.", "structure": {"cell": {"a": 4.239, "b": 13.673, "c": 10.716}, "sites": [["Ag", "4c", 0, 0.4719, 0.25], ["Ba", "4c", 0, 0.7474, 0.25], ["La", "4a", 0, 0, 0], ["S", "4c", 0, 0.0796, 0.25], ["S", "8f", 0, 0.3615, 0.0614]], "relaxed_in": "r²SCAN+rVV10", "starting_structure": "a calculated one from the Open Quantum Materials Database"}, "values": {"net_doping_per_cm3": [1e+18, 1e+19, 1e+20, 1e+21], "seebeck_coefficient_microvolt_per_K": {"300 K": [557, 364, 201, 80], "600 K": [697, 500, 308, 142], "900 K": [763, 565, 369, 186]}, "seebeck_coefficient_with_scattering_by_density_of_states_microvolt_per_K": {"300 K": [437, 244, 90, 37], "600 K": [579, 382, 198, 69], "900 K": [661, 463, 270, 105]}, "seebeck_coefficient_by_axis_microvolt_per_K": {"a": {"300 K": [537, 345, 193, 85], "600 K": [695, 497, 308, 143], "900 K": [763, 565, 369, 186]}, "b": {"300 K": [578, 384, 212, 84], "600 K": [703, 505, 312, 137], "900 K": [757, 558, 362, 173]}, "c": {"300 K": [564, 370, 196, 56], "600 K": [691, 493, 301, 149], "900 K": [775, 577, 382, 209]}}, "conductivity_over_relaxation_time_1e18_per_ohm_m_s": {"300 K": [0.022, 0.22, 2.0, 16], "600 K": [0.017, 0.17, 1.7, 14], "900 K": [0.014, 0.14, 1.3, 12]}, "conductivity_over_relaxation_time_by_axis_1e18_per_ohm_m_s": {"a": {"300 K": [0.03, 0.29, 2.5, 20], "600 K": [0.021, 0.21, 2.1, 18], "900 K": [0.017, 0.17, 1.7, 15]}, "b": {"300 K": [0.023, 0.23, 2.2, 19], "600 K": [0.02, 0.19, 1.9, 17], "900 K": [0.016, 0.16, 1.5, 14]}, "c": {"300 K": [0.014, 0.14, 1.3, 8.4], "600 K": [0.01, 0.1, 0.99, 7.8], "900 K": [0.0083, 0.083, 0.82, 7.3]}}, "fermi_level_below_the_valence_band_top_eV": {"300 K": [-0.09, -0.03, 0.04, 0.16], "600 K": [-0.27, -0.15, -0.02, 0.13], "900 K": [-0.48, -0.3, -0.12, 0.09]}, "conductivity_mass_in_electron_masses": {"300 K": [1.3, 1.3, 1.4, 1.8], "600 K": [1.7, 1.7, 1.7, 2.0], "900 K": [2.1, 2.1, 2.1, 2.4]}, "seebeck_mass_in_electron_masses": {"300 K": [1.6, 1.7, 2.1, 2.8], "600 K": [2.4, 2.4, 2.5, 2.8], "900 K": [2.7, 2.7, 2.7, 2.8]}, "highest_power_factor_over_relaxation_time_1e10_W_per_m_K2_s": {"300 K": 11, "600 K": 28, "900 K": 41}, "doping_at_that_power_factor_per_cm3": {"300 K": 5e+20, "600 K": 9e+20, "900 K": 1e+21}, "seebeck_coefficient_at_that_power_factor_microvolt_per_K": {"300 K": 115, "600 K": 147, "900 K": 186}, "gap_of_these_bands_eV": 2.17}, "ground_state": {"method": "r²SCAN+rVV10", "program": "dft", "energy_above_hull_meV_per_atom": 0, "magnetic_order": "none"}, "notes_on_the_results": {"notes": ["The bands have a gap of 2.17 eV, against a gap of 2.18 eV without spin–orbit coupling. r²SCAN puts empty f bands too low and filled ones too high, so these results would be unreliable if the narrow f bands of La lay near a band edge, which this calculation doesn't tell.", "Within 0.3 eV of their top, the valence bands have maxima at Γ (one valley), at Γ (one valley, 0.05 eV lower) and at Γ (one valley, 0.08 eV lower).", "The sums count the calculated bands' states within 1.2 eV of the band edges, with BoltzTraP2's limit on the Fermi function's argument (fd._FD_XMAX) set to 60. For the second set, our script finds the mean squared velocity at each energy in bins of 0.005 meV, on up to eight randomly shifted k-meshes.", "BoltzTraP2 interpolated the bands from 404 k-points that symmetry leaves distinct, and misses further points near the edges by about 1 meV. The crystal's lattice planes lie up to 10.7 Å apart, so each k-point near a band edge was put on a line of 12 across the zone, at right angles to those planes. As a check, the sums were repeated with lines of half as many, and with a Fourier series that is smoother from one line to the next, each time with other random shifts. That changes the given tables of Seebeck coefficients and conductivities by 3% or less, with a coefficient's size taken as at least 86 μV/K and at most 500.", "The highest power factor is sought among the dopings of 10¹⁷ to 10²¹ per cm³ that give the coefficient the carriers' own sign, and leave the Fermi level within 0.5 eV of the gap. At 900 K it is still rising at one of those limits."]}, "run_times": {"this_property": ["r²SCAN single point, 2 runs (12 atoms): 19 s (48 k-points) and 38 s (144 k-points) on 4 vCPUs (AMD EPYC).", "r²SCAN single point with band energies, 3 runs (12 atoms, 48 k-points): from 21 s (bands at 8 k-points) to 39 s (bands at 52 k-points) on 4 vCPUs (AMD EPYC), summing to 83 s.", "r²SCAN+SOC single point with band energies, 3 runs (12 atoms, 48 k-points): from 22 s (bands at 34 k-points) to 57 s (bands at 60 k-points) on 16 vCPUs, summing to 1.9 min.", "r²SCAN+SOC single point with band energies (12 atoms, 48 k-points, bands at 247 k-points): 61 s on 16 vCPUs (Intel Xeon).", "BoltzTraP2, band interpolation and Boltzmann transport, 3 runs (12 atoms, 14 bands): from 15 s (271 irreducible k-points) to 17 s (404 irreducible k-points) on 4 vCPUs (Intel Xeon), summing to 48 s.", "BoltzTraP2, band interpolation and search for valleys (12 atoms, 14 bands, 163 irreducible k-points): 4 s on 4 vCPUs (AMD EPYC).", "Together these used 59 vCPU-minutes."]}}